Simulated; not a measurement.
{"formula": "Ca(SH)I", "space_group": "P6_3mc", "property": "Bader charges", "method": {"name": "r²SCAN+rVV10, with Bader's analysis of the density", "program": "our DFT code", "known_error": "In our tests on over 100 crystals, our DFT code's and VASP's mean charges of an element differed by 0.01 e in the median, and by about 0.3 e at most, in perchlorates, where our DFT code's match a calculation with all the electrons."}, "notes": ["A Bader charge is not an oxidation state: in a salt it's usually smaller, and in an alloy it also counts how the atoms share the space.", "Our own script averages the atoms' charges, and gives any maximum of the density on a bond between two like atoms of a non-metal or metalloid to those atoms.", "The values leave out spin–orbit coupling.", "The remaining notes are on the crystal's structure and ground state.", "The gap in r²SCAN+rVV10 is typically 20 to 30% too narrow, by our tests.", "With spin–orbit coupling a gap in r²SCAN+rVV10 is usually too narrow, so it needn't be nearer the real one than the gap without."], "structure": {"cell": {"a": 4.449, "c": 12.577}, "sites": [["Ca", "2b", "1/3", "2/3", 0], ["H", "2a", 0, 0, 0.1948], ["S", "2a", 0, 0, 0.088], ["I", "2b", "1/3", "2/3", 0.3472]], "relaxed_in": "r²SCAN+rVV10", "starting_structure": "a calculated one, made by putting other elements into a structure from the Materials Project or the Crystallography Open Database and relaxing it with the learned potential PET-OMat"}, "values": {"mean_charges_e": {"Ca": 1.55, "H": 0.02, "S": -0.81, "I": -0.76}, "mean_basin_volumes_Å3": {"Ca": 14.4, "H": 6.5, "S": 34.8, "I": 51.1}}, "ground_state": {"method": "r²SCAN+rVV10", "program": "our DFT code", "energy_above_hull_meV_per_atom": 15, "magnetic_order": "none"}, "run_times": {"this_property": ["Our DFT code, r²SCAN+rVV10 single point with Bader charges (8 atoms, 243 k-points): 15 s on 4 vCPUs (Intel Xeon)."]}}